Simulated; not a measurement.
{"series": "Splitting the dimer of M(Me-amd)2, in the gas", "what_changes": "the central atom, M", "about": "These values are gathered from the members' own records, and the series may have further members that aren't given here. A pair of members is compared in the methods that have both. The methods disagree on it if two put it in opposite orders, each by more than any stated margin, and it's otherwise too close to tell if one is within that margin. Signs are counted likewise. A percentage is null where the mean size is within the margin. Agreement between methods doesn't show that they're right.", "quantities": [{"quantity": "the reaction's enthalpy at 298 K, in kJ/mol", "methods_and_checks": ["Single points, in Gaussian bases, on PBE0-D3(BJ) structures, with shared vibrational and spin–orbit terms. CCSD(T) is in a triple-zeta basis, with MP2's correction to quadruple zeta. A member may never have been made. The check that follows covers only the members that are marked as within it. On 20 measured enthalpies of splitting dimers (halides of Li, Na, K, Al, Ga, In, Sn and Fe, and Al2Me6), ωB97M-V is off by a mean of 5 kJ/mol (3.1%), and passes the marks that were set beforehand."], "members": [{"member": "Mg(Me-amd)2", "note": "The dimer is bridged by 2 Me-amd.", "ωB97M-V": 134.2, "PBE0-D3(BJ)": 131.3, "r²SCAN-D4": 128.5, "ωB97M(2)": 130.8}, {"member": "Ca(Me-amd)2", "note": "The dimer is bridged by 2 Me-amd.", "ωB97M-V": 180.2, "PBE0-D3(BJ)": 176.0, "r²SCAN-D4": 174.3, "ωB97M(2)": 181.8}, {"member": "Sr(Me-amd)2", "note": "The dimer is bridged by 2 Me-amd.", "ωB97M-V": 191.1, "PBE0-D3(BJ)": 184.9, "r²SCAN-D4": 181.5, "ωB97M(2)": 194.3}, {"member": "Zn(Me-amd)2", "note": "The dimer is bridged by 2 Me-amd.", "ωB97M-V": 139.0, "PBE0-D3(BJ)": 132.4, "r²SCAN-D4": 141.0, "ωB97M(2)": 141.1}], "agreement": {"margin": 4.0, "all methods": {"on_each_member's_sign": {"agree": 4, "disagree": 0}, "on_each_pair's_order": {"agree": 5, "disagree": 0, "too_close_to_tell": 1}}, "PBE0-D3(BJ) against ωB97M-V": {"on_each_member's_sign": {"agree": 4, "disagree": 0}, "on_each_pair's_order": {"agree": 5, "disagree": 0, "too_close_to_tell": 1}, "mean_difference": -4.97, "mean_absolute_difference_as_percent_of_the_mean_size": 3.1, "mean_absolute_difference_in_changes_between_members_as_percent_of_their_mean_size": 6.2}, "r²SCAN-D4 against ωB97M-V": {"on_each_member's_sign": {"agree": 4, "disagree": 0}, "on_each_pair's_order": {"agree": 6, "disagree": 0}, "mean_difference": -4.8, "mean_absolute_difference_as_percent_of_the_mean_size": 3.6, "mean_absolute_difference_in_changes_between_members_as_percent_of_their_mean_size": 16.5}, "ωB97M(2) against ωB97M-V": {"on_each_member's_sign": {"agree": 4, "disagree": 0}, "on_each_pair's_order": {"agree": 6, "disagree": 0}, "mean_difference": 0.875, "mean_absolute_difference_as_percent_of_the_mean_size": 1.6, "mean_absolute_difference_in_changes_between_members_as_percent_of_their_mean_size": 9.6}}}]}